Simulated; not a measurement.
{"formula": "La2CuN2F2", "space_group": "I4/mmm", "property": "plasma frequency and Fermi velocity", "method": {"name": "r²SCAN", "program": "The DFT code and BoltzTraP2 26.3.1", "known_error": "In our tests on 28 metals, its plasma frequencies missed the measured ones by 13% in the median and were mostly too high, most of all in the magnets Fe and FeSn, at 1.7 and 2.6 times the measured."}, "notes": ["BoltzTraP2 interpolated the bands from 1183 irreducible k-points. The sums over the Fermi surface are at 300 K, without spin–orbit coupling. The plasma frequency is Drude's, unscreened. All electrons are taken to have one mean free path λ, which isn't calculated. Correlations that make electrons heavier are left out."], "caution": "Some of these results are doubtful; see the notes after them.", "values": {"plasma_frequency_eV": 3.47, "rms_fermi_velocity_1e5_m_per_s": 7.84, "resistivity_times_mean_free_path_1e-16_ohm_m2": 35.1, "lowest_plasma_frequency_eV": 0.02, "highest_plasma_frequency_eV": 4.25, "resistivity_times_mean_free_path_along_best_axis_1e-16_ohm_m2": 23.4, "resistivity_times_mean_free_path_along_worst_axis_1e-16_ohm_m2": null}, "structure": {"cell": {"a": 4.007, "c": 13.002}, "sites": [["La", "4e", 0, 0, 0.3767], ["Cu", "2a", 0, 0, 0], ["N", "4c", 0, 0.5, 0], ["F", "4d", 0, 0.5, 0.25]], "relaxed_in": "r²SCAN", "starting_structure": "a calculated one from the Materials Project"}, "ground_state": {"method": "r²SCAN", "program": "dft", "energy_above_hull_meV_per_atom": 128, "magnetic_order": "none"}, "notes_on_the_results": {"notes": ["The plasma frequency is 4.25 eV in the ab plane and 0.02 along c, with a root mean square of 3.47. On their own k-mesh, these sums have 0.11 states per eV and atom at the Fermi level.", "The resistivity times λ is 23.4 × 10⁻¹⁶ Ω m² in the ab plane and over 100000 along c, with a harmonic mean of 35.1. A product of over 999 isn't given as a value, since it is only rough, and the k-mesh's noise can make it far too low.", "A plasma frequency under 0.2 eV may be mostly the k-mesh's noise."]}, "run_times": {"this_property": ["r²SCAN single point with band energies, 2 runs (7 atoms, 400 k-points): 12 s (bands at 87 k-points) and 16 s (bands at 180 k-points) on 4 vCPUs (AMD EPYC).", "r²SCAN single point with band energies, 5 runs (7 atoms, 400 k-points): from 8 s (bands at 320 k-points) to 12 s (bands at 1,183 k-points) on 16 vCPUs (AMD EPYC), summing to 47 s.", "BoltzTraP2, band interpolation and Boltzmann transport, 4 runs (7 atoms, 2 bands): from 7 s (87 irreducible k-points) to 15 s (1,183 irreducible k-points) on 4 vCPUs (AMD EPYC), summing to 37 s.", "Together these used 17 vCPU-minutes."]}}